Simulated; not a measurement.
{"series": "Capture at the levels of Zn_Ga–v_Ga in wurtzite GaN", "what_changes": "the charge", "about": "These values are gathered from the members' own records, and the series may have further members that aren't given here. A pair of members is compared in the methods that have both. The methods disagree on it if two put it in opposite orders, each by more than any stated margin, and it's otherwise too close to tell if one is within that margin. Signs are counted likewise. A percentage is null where the mean size is within the margin. Agreement between methods doesn't show that they're right.", "quantities": [{"quantity": "the level above the valence band, in eV", "methods_and_checks": ["DFT, in supercells of 120 to 224 sites, with the screened hybrid HSE06, r²SCAN with 1/ε∞ of exact exchange (DD-r²SCAN), the middle-range hybrid HISS and plain r²SCAN. Each has its own band edges and its own curves, along the line between the two charges' minima. A small v is a vacancy. HSE06's levels passed their lab check, missing 55 measured ones, mostly in Si, Ge and GaN, by 0.13 eV on average (10% of the gap), while HISS's and r²SCAN's failed it. HSE06's differences within a host missed by 0.14 eV, nearly their own mean size, its only three in oxides were about 0.4 eV too shallow, and no gate oxide or silicon nitride was checked."], "members": [{"member": "(+1/0)", "note": "Its own record has further notes.", "HSE06": 1.1, "DD-r²SCAN": 1.4, "HISS": 1.56, "r²SCAN": 0.63}, {"member": "(-1/-2)", "note": "Its own record has further notes.", "HSE06": 1.67, "DD-r²SCAN": 1.95, "HISS": 2.1, "r²SCAN": 1.23}, {"member": "(-2/-3)", "note": "Its own record has further notes.", "HSE06": 2.22, "DD-r²SCAN": 2.52, "HISS": 2.67}]}, {"quantity": "the mean of the two charges' relaxation energies, in eV", "methods_and_checks": ["DFT, in supercells of 120 to 224 sites, with the screened hybrid HSE06, r²SCAN with 1/ε∞ of exact exchange (DD-r²SCAN), the middle-range hybrid HISS and plain r²SCAN. Each has its own band edges and its own curves, along the line between the two charges' minima. A small v is a vacancy. These missed their lab check: 20 in HSE06, mostly in GaN, were too large by 0.17 eV on average (53% of their mean), as an offset and not a factor, though changes within a host were good to 28%."], "members": [{"member": "(+1/0)", "note": "Its own record has further notes.", "HSE06": 0.61, "DD-r²SCAN": 0.66, "HISS": 0.74, "r²SCAN": 0.44}, {"member": "(-1/-2)", "note": "Its own record has further notes.", "HSE06": 0.51, "DD-r²SCAN": 0.57, "HISS": 0.7, "r²SCAN": 0.37}, {"member": "(-2/-3)", "note": "Its own record has further notes.", "HSE06": 0.6, "DD-r²SCAN": 0.64, "HISS": 0.72, "r²SCAN": 0.44}], "agreement": {"margin": 0.03, "all methods": {"on_each_member's_sign": {"disagree": 0}, "on_each_pair's_order": {"disagree": 0}}, "DD-r²SCAN against HSE06": {"on_each_member's_sign": {"disagree": 0}, "on_each_pair's_order": {"disagree": 0}, "mean_difference": 0.05, "mean_absolute_difference_as_percent_of_the_mean_size": 8.7, "mean_absolute_difference_in_changes_between_members_as_percent_of_their_mean_size": 20.0}, "HISS against HSE06": {"on_each_member's_sign": {"disagree": 0}, "on_each_pair's_order": {"disagree": 0}, "mean_difference": 0.147, "mean_absolute_difference_as_percent_of_the_mean_size": 25.6, "mean_absolute_difference_in_changes_between_members_as_percent_of_their_mean_size": 70.0}, "r²SCAN against HSE06": {"on_each_member's_sign": {"disagree": 0}, "on_each_pair's_order": {"disagree": 0}, "mean_difference": -0.157, "mean_absolute_difference_as_percent_of_the_mean_size": 27.3, "mean_absolute_difference_in_changes_between_members_as_percent_of_their_mean_size": 30.0}}}, {"quantity": "the classical barrier to capturing an electron, in eV, where the level is in the gap and the curves give one under 2.5", "methods_and_checks": ["DFT, in supercells of 120 to 224 sites, with the screened hybrid HSE06, r²SCAN with 1/ε∞ of exact exchange (DD-r²SCAN), the middle-range hybrid HISS and plain r²SCAN. Each has its own band edges and its own curves, along the line between the two charges' minima. A small v is a vacancy. These missed their lab check: half of 16 in HSE06 were 0.12 to 2.3 eV where the measured activation energy is under 0.09, so a high one doesn't show that the real capture is slow."], "members": [{"member": "(+1/0)", "note": "Its own record has further notes."}, {"member": "(-1/-2)", "note": "Its own record has further notes. HSE06's, DD-r²SCAN's, HISS's and r²SCAN's rest on an extended curve."}, {"member": "(-2/-3)", "note": "Its own record has further notes. HSE06's and r²SCAN's rest on an extended curve.", "HSE06": 0.05, "DD-r²SCAN": 0.09, "r²SCAN": 0.01}]}, {"quantity": "the classical barrier to capturing a hole, in eV, where the level is in the gap and the curves give one under 2.5", "methods_and_checks": ["DFT, in supercells of 120 to 224 sites, with the screened hybrid HSE06, r²SCAN with 1/ε∞ of exact exchange (DD-r²SCAN), the middle-range hybrid HISS and plain r²SCAN. Each has its own band edges and its own curves, along the line between the two charges' minima. A small v is a vacancy. These missed their lab check: half of 16 in HSE06 were 0.12 to 2.3 eV where the measured activation energy is under 0.09, so a high one doesn't show that the real capture is slow."], "members": [{"member": "(+1/0)", "note": "Its own record has further notes. HSE06's is 0.1 to 0.3, by where the extension begins. HISS's and r²SCAN's rest on an extended curve.", "r²SCAN": 0.06}, {"member": "(-1/-2)", "note": "Its own record has further notes. HISS's and r²SCAN's rest on an extended curve. In HSE06 the carrier moves to other atoms on the way to the valence band, and the curves follow it."}, {"member": "(-2/-3)", "note": "Its own record has further notes. HSE06's, DD-r²SCAN's, HISS's and r²SCAN's rest on an extended curve."}]}]}